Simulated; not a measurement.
{"series": "recombinative desorption, as the site changes (reaction: Br* + H* → HBr(g); crystal: Si; face: (001)-2×1 with rebonded SB steps; cover of the other sites: H; site's atoms: Si and Ge)", "what_changes": "the site", "about": "These values are gathered from the members' own records, and the series may have further members that aren't given here. A pair of members is compared in the methods that have both. The methods disagree on it if two put it in opposite orders, each by more than any stated margin, and it's otherwise too close to tell if one is within that margin. Signs are counted likewise. A percentage is null where the mean size is within the margin. Agreement between methods doesn't show that they're right.", "quantities": [{"quantity": "the largest rise on the whole way from the reactants to the products, any desorption included, in eV", "methods_and_checks": [{"for": ["at the two atoms of the upper terrace's last dimer (Si–Br and Ge–H)"], "about": "Plane-wave PAW DFT on slabs in the DFT code, with no zero-point terms. A learned potential proposed the structures, r²SCAN+rVV10 converged them, and any other method is a single point on those. This sort of step missed our check against measurements. Against 6 measured barriers to the desorption of H₂ from Si, Ge and diamond, and of HCl and HBr from Ge, with zero-point terms added and the lowest of our mechanisms for each, r²SCAN+rVV10 was off by 0.33 eV on average (15% of their mean size), and too high in 4. On the same structures the error was 0.34 eV (15%) in HSE06-D3(BJ), 0.43 eV (19%) in rev-vdW-DF2, 0.49 eV (21%) in RPBE. Of 8 differences over 0.3 eV between those cases, r²SCAN+rVV10 had the right sign in 8, and was off by 0.63 eV (39%) on average. Most of the references rest on desorption peaks with an assumed prefactor, and are uncertain by about 15%. The largest misses, on diamond, are each for one mechanism. RPBE has no dispersion term, so can put a state that dispersion binds, as it does a large adsorbed molecule, far too high. The methods' agreement is therefore also counted without it. A value “on a cluster” is a hybrid's on the slab, corrected to the named method on a cluster that is cut from it, and so isn't independent of that hybrid's."}, {"for": ["at two neighbouring rebonded atoms at a step's foot (Si–Br and Ge–H)"], "about": "Plane-wave PAW DFT on slabs in the DFT code, with no zero-point terms. A learned potential proposed the structures, r²SCAN+rVV10 converged them, and any other method is a single point on those. This sort of step missed our check against measurements. Against 6 measured barriers to the desorption of H₂ from Si, Ge and diamond, and of HCl and HBr from Ge, with zero-point terms added and the lowest of our mechanisms for each, r²SCAN+rVV10 was off by 0.33 eV on average (15% of their mean size), and too high in 4. On the same structures the error was 0.34 eV (15%) in HSE06-D3(BJ), 0.43 eV (19%) in rev-vdW-DF2, 0.49 eV (21%) in RPBE. Of 8 differences over 0.3 eV between those cases, r²SCAN+rVV10 had the right sign in 8, and was off by 0.63 eV (39%) on average. Most of the references rest on desorption peaks with an assumed prefactor, and are uncertain by about 15%. The largest misses, on diamond, are each for one mechanism. RPBE has no dispersion term, so can put a state that dispersion binds, as it does a large adsorbed molecule, far too high. The methods' agreement is therefore also counted without it."}], "members": [{"member": "at the two atoms of the upper terrace's last dimer (Si–Br and Ge–H)", "note": "No saddle was found. Its own record lists a doubt.", "r²SCAN+rVV10": 2.71, "CCSD(T) on a cluster": 2.67, "HSE06-D3(BJ)": 2.72, "rev-vdW-DF2": 2.4, "RPBE": 2.1, "ωB97M-V on a cluster": 2.82}, {"member": "at two neighbouring rebonded atoms at a step's foot (Si–Br and Ge–H)", "note": "No saddle was found. Its own record lists a doubt.", "r²SCAN+rVV10": 2.92, "HSE06-D3(BJ)": 2.98, "rev-vdW-DF2": 2.79, "RPBE": 2.44}], "agreement": {"margin": 0.03, "all methods but CCSD(T) on a cluster and RPBE and ωB97M-V on a cluster": {"on_each_member's_sign": {"agree": 2, "disagree": 0}, "on_each_pair's_order": {"agree": 1, "disagree": 0}}, "all methods": {"on_each_member's_sign": {"agree": 2, "disagree": 0}, "on_each_pair's_order": {"agree": 1, "disagree": 0}}, "HSE06-D3(BJ) against r²SCAN+rVV10": {"on_each_member's_sign": {"agree": 2, "disagree": 0}, "on_each_pair's_order": {"agree": 1, "disagree": 0}, "mean_difference": 0.035, "mean_absolute_difference_as_percent_of_the_mean_size": 1.2, "mean_absolute_difference_in_changes_between_members_as_percent_of_their_mean_size": 23.8}, "rev-vdW-DF2 against r²SCAN+rVV10": {"on_each_member's_sign": {"agree": 2, "disagree": 0}, "on_each_pair's_order": {"agree": 1, "disagree": 0}, "mean_difference": -0.22, "mean_absolute_difference_as_percent_of_the_mean_size": 7.8, "mean_absolute_difference_in_changes_between_members_as_percent_of_their_mean_size": 85.7}, "RPBE against r²SCAN+rVV10": {"on_each_member's_sign": {"agree": 2, "disagree": 0}, "on_each_pair's_order": {"agree": 1, "disagree": 0}, "mean_difference": -0.545, "mean_absolute_difference_as_percent_of_the_mean_size": 19.4, "mean_absolute_difference_in_changes_between_members_as_percent_of_their_mean_size": 61.9}}}, {"quantity": "the reaction energy, in eV", "methods_and_checks": [{"for": ["at the two atoms of the upper terrace's last dimer (Si–Br and Ge–H)"], "about": "Plane-wave PAW DFT on slabs in the DFT code, with no zero-point terms. A learned potential proposed the structures, r²SCAN+rVV10 converged them, and any other method is a single point on those. This sort of step missed our check against measurements. Against 6 measured barriers to the desorption of H₂ from Si, Ge and diamond, and of HCl and HBr from Ge, with zero-point terms added and the lowest of our mechanisms for each, r²SCAN+rVV10 was off by 0.33 eV on average (15% of their mean size), and too high in 4. On the same structures the error was 0.34 eV (15%) in HSE06-D3(BJ), 0.43 eV (19%) in rev-vdW-DF2, 0.49 eV (21%) in RPBE. Of 8 differences over 0.3 eV between those cases, r²SCAN+rVV10 had the right sign in 8, and was off by 0.63 eV (39%) on average. Most of the references rest on desorption peaks with an assumed prefactor, and are uncertain by about 15%. The largest misses, on diamond, are each for one mechanism. RPBE has no dispersion term, so can put a state that dispersion binds, as it does a large adsorbed molecule, far too high. The methods' agreement is therefore also counted without it. A value “on a cluster” is a hybrid's on the slab, corrected to the named method on a cluster that is cut from it, and so isn't independent of that hybrid's."}, {"for": ["at two neighbouring rebonded atoms at a step's foot (Si–Br and Ge–H)"], "about": "Plane-wave PAW DFT on slabs in the DFT code, with no zero-point terms. A learned potential proposed the structures, r²SCAN+rVV10 converged them, and any other method is a single point on those. This sort of step missed our check against measurements. Against 6 measured barriers to the desorption of H₂ from Si, Ge and diamond, and of HCl and HBr from Ge, with zero-point terms added and the lowest of our mechanisms for each, r²SCAN+rVV10 was off by 0.33 eV on average (15% of their mean size), and too high in 4. On the same structures the error was 0.34 eV (15%) in HSE06-D3(BJ), 0.43 eV (19%) in rev-vdW-DF2, 0.49 eV (21%) in RPBE. Of 8 differences over 0.3 eV between those cases, r²SCAN+rVV10 had the right sign in 8, and was off by 0.63 eV (39%) on average. Most of the references rest on desorption peaks with an assumed prefactor, and are uncertain by about 15%. The largest misses, on diamond, are each for one mechanism. RPBE has no dispersion term, so can put a state that dispersion binds, as it does a large adsorbed molecule, far too high. The methods' agreement is therefore also counted without it."}], "members": [{"member": "at the two atoms of the upper terrace's last dimer (Si–Br and Ge–H)", "note": "Its own record lists a doubt.", "r²SCAN+rVV10": 2.71, "CCSD(T) on a cluster": 2.67, "HSE06-D3(BJ)": 2.72, "rev-vdW-DF2": 2.4, "RPBE": 2.1, "ωB97M-V on a cluster": 2.82}, {"member": "at two neighbouring rebonded atoms at a step's foot (Si–Br and Ge–H)", "note": "Its own record lists a doubt.", "r²SCAN+rVV10": 2.92, "HSE06-D3(BJ)": 2.98, "rev-vdW-DF2": 2.79, "RPBE": 2.44}], "agreement": {"margin": 0.03, "all methods but CCSD(T) on a cluster and RPBE and ωB97M-V on a cluster": {"on_each_member's_sign": {"agree": 2, "disagree": 0}, "on_each_pair's_order": {"agree": 1, "disagree": 0}}, "all methods": {"on_each_member's_sign": {"agree": 2, "disagree": 0}, "on_each_pair's_order": {"agree": 1, "disagree": 0}}, "HSE06-D3(BJ) against r²SCAN+rVV10": {"on_each_member's_sign": {"agree": 2, "disagree": 0}, "on_each_pair's_order": {"agree": 1, "disagree": 0}, "mean_difference": 0.035, "mean_absolute_difference_as_percent_of_the_mean_size": 1.2, "mean_absolute_difference_in_changes_between_members_as_percent_of_their_mean_size": 23.8}, "rev-vdW-DF2 against r²SCAN+rVV10": {"on_each_member's_sign": {"agree": 2, "disagree": 0}, "on_each_pair's_order": {"agree": 1, "disagree": 0}, "mean_difference": -0.22, "mean_absolute_difference_as_percent_of_the_mean_size": 7.8, "mean_absolute_difference_in_changes_between_members_as_percent_of_their_mean_size": 85.7}, "RPBE against r²SCAN+rVV10": {"on_each_member's_sign": {"agree": 2, "disagree": 0}, "on_each_pair's_order": {"agree": 1, "disagree": 0}, "mean_difference": -0.545, "mean_absolute_difference_as_percent_of_the_mean_size": 19.4, "mean_absolute_difference_in_changes_between_members_as_percent_of_their_mean_size": 61.9}}}]}